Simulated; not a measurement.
{"formula": "AlH2P3O10·2H2O", "space_group": "P2/c", "property": "spin–orbit splittings at the band edges", "method": {"name": "r²SCAN with spin–orbit coupling", "program": "dft", "known_error": "In our tests on 11 semiconductors with no atom heavier than tellurium, r²SCAN's split-off energies were typically 5% under the measured ones (in Carrier and Wei, arXiv:cond-mat/0403409), while its gaps are usually too narrow, and its spin splittings have had only one test against measurement (Sakano et al., arXiv:1205.3005)."}, "notes": ["The bands, and so the gap, were made self-consistent with spin–orbit coupling, with no atom moved.", "The crystal has an inversion, which with time reversal keeps every level twofold, so no band's spins are split.", "The remaining notes are on the crystal's structure and ground state.", "A real form can lie above another if it is made at high pressure or temperature. DFT can also misrank two forms, as r²SCAN puts rutile above anatase, and hcp Co above bcc.", "The gap in r²SCAN+rVV10 is typically 20 to 30% too narrow, by our tests."], "values": {"r²SCAN_gap_without_the_coupling_eV": 6.56, "r²SCAN_gap_with_the_coupling_eV": 6.56, "valence_top_at": "Γ", "conduction_bottom_at": "Γ", "valence_spin_splitting_meV": 0, "valence_spin_splitting_coefficient_α_eV_Å": 0, "conduction_spin_splitting_meV": 0, "conduction_spin_splitting_coefficient_α_eV_Å": 0}, "structure": {"cell": {"a": 7.781, "b": 4.854, "c": 11.622, "beta": 96.88}, "sites": [["Al", "2a", 0, 0, 0], ["H", "4g", 0.2995, 0.0876, 0.3762], ["H", "4g", 0.4946, 0.3707, 0.1339], ["H", "4g", 0.4755, 0.0565, 0.8627], ["P", "2e", 0, 0.759, 0.25], ["P", "4g", 0.2244, 0.4949, 0.0968], ["O", "4g", 0.0711, 0.0807, 0.8548], ["O", "4g", 0.1487, 0.4381, 0.718], ["O", "4g", 0.1429, 0.3091, 0.5062], ["O", "4g", 0.1917, 0.1953, 0.0723], ["O", "4g", 0.4206, 0.4493, 0.623], ["O", "4g", 0.4107, 0.1131, 0.3481]], "relaxed_in": "r²SCAN+rVV10", "starting_structure": "a measured one from the Crystallography Open Database"}, "ground_state": {"method": "r²SCAN+rVV10", "program": "dft", "energy_above_hull_meV_per_atom": 9, "magnetic_order": "none"}, "notes_on_the_results": {"notes": ["Without the coupling, neither edge is a threefold level that lies clear of the other bands, so no split-off energy is given.", "The remaining notes are on the crystal's structure and ground state.", "The crystal lies 9 meV per atom above another structure of this formula, one built by analogy with a form of ScH₆P₃O₁₂, in space group R3c."]}, "run_times": {"this_property": ["r²SCAN single point (44 atoms, 24 k-points): 9 s on 4 vCPUs (AMD EPYC).", "r²SCAN single point (44 atoms, 96 k-points): 17 s on 16 vCPUs (AMD EPYC).", "r²SCAN single point with band energies, 2 runs (44 atoms, 24 k-points): 8 s (bands at 5 k-points) and 17 s (bands at 64 k-points) on 16 vCPUs (AMD EPYC).", "r²SCAN+SOC single point with band energies (44 atoms, 24 k-points, with a search for the band edges over many further k-points): 23 s on 16 vCPUs (AMD EPYC).", "Together these used 18 vCPU-minutes."]}}